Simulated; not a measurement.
{"formula": "NbV2Al", "space_group": "Fm-3m", "property": "lattice thermal conductivity", "of": {"temperature_K": 600}, "method": {"name": "the phonons' Boltzmann equation with three-phonon, four-phonon and isotope scattering but none by spins, and wave-like tunnelling between branches, on forces from r²SCAN", "program": "The DFT code, phono3py 4.13 and FourPhonon 1.3, with our own scripts for the force constants", "known_error": "In our test of r²SCAN near 300 K on 44 crystals that are bonded in three dimensions, it lay typically 13% above single crystals' measured values and 50% above polycrystals', and one in ten was off by a factor of 2. None of those was a metal or a magnet, or held hydrogen."}, "notes": ["Nb and V are ordered here on sites with like surroundings, over which a real sample may mix them at random. The conductivity is the ordered model's. Scattering by disorder is left out, so the disordered alloy's may be several times lower, above all where it mixes unlike masses.", "The conductivity is a mean over directions, for the perfect lattice as it is at 0 K, whether or not that survives to this temperature.", "The force constants were fitted to the forces in 72 randomly displaced supercells, with Born charges found by perturbation theory with PBEsol+U, on the crystal as relaxed in that, with a U of 2.4 eV on V.", "The forces are those of the antiferromagnetic state that was calculated, at 0 K. Heat that the spins carry is left out, and so is their scattering of phonons. That scattering would lower the lattice's part, above all where the spins are disordered. In our test at 300 K, MnF₂, MnO and MnTe, and NiO and Fe₂O₃ with a U, came out at 0.7 to 1.4 times their measured conductivities, but Cr₂O₃ at 3.4 times.", "The strongest bonds set the cubic forces' share, which says little of a loosely held atom.", "The carriers' medians are weighted by the heat that each mode carries, and that of the free path needn't be the product of the other two. These medians follow whichever modes still carry the heat, so more scattering can raise them.", "Branches are counted from the lowest at each wavevector.", "The phonons' mesh has 3,375 wavevectors, and a listed mode's share of the heat is that of all its equivalent wavevectors together. The modes nearest Γ also stand for the longer waves that the mesh misses, so their shares, and those of the lowest frequencies, depend on the mesh.", "Tunnelling between branches is in the conductivity, and is left out of the shares of the heat and of the medians.", "The grains' walls are taken to scatter every phonon.", "The heat capacity and the diffusivity too are the vibrations' alone.", "Wavevectors q are in the reciprocal axes of the conventional cell.", "The remaining notes are on the crystal's structure and ground state.", "In an intermetallic compound, boride, carbide or silicide of a transition metal, the gap in r²SCAN can be too wide as well as too narrow.", "r²SCAN can choose the wrong magnetic order, or give one to a crystal that really has none."], "structure": {"cell": {"a": 6.282}, "sites": [["Nb", "4a", 0, 0, 0], ["V", "8c", 0.25, 0.25, 0.25], ["Al", "4b", 0.5, 0.5, 0.5]], "relaxed_in": "r²SCAN", "starting_structure": "a calculated one from the Alexandria database"}, "values": {"conductivity_W_per_m_K": 28, "isotopically_pure_conductivity_W_per_m_K": 28, "conductivity_in_100_nm_grains_W_per_m_K": 20, "frequency_below_which_heat_is_carried_in_100_nm_grains_cm-1": {"50%": 165, "90%": 241}, "percent_of_heat_by_the_lowest_three_branches_in_100_nm_grains": 55, "lattice_thermal_diffusivity_mm2_per_s": 11, "isochoric_heat_capacity_MJ_per_m3_K": 2.6, "heat_carriers": {"median_free_path_nm": 29, "median_speed_km_per_s": 3.0, "median_lifetime_ps": 9.6, "percent_of_heat_capacity_that_carries_half_the_heat": 8.6}, "frequency_below_which_heat_is_carried_cm-1": {"50%": 142, "90%": 239}, "percent_of_heat_by_frequency_cm-1": {"0 to 25": 2, "25 to 50": 10, "50 to 75": 5, "75 to 100": 8, "100 to 125": 13, "125 to 150": 15, "150 to 175": 7, "175 to 200": 10, "200 to 225": 11, "225 to 250": 14, "over 250": 4}, "percent_of_heat_by_branch": {"1": 25, "2": 16, "3": 21, "4": 7, "5": 8, "6": 8, "7 to 12": 15}, "modes_that_carry_the_most_heat": [{"branch": 3, "at": "q = (1/15, 1/15, 1/15)", "equivalent_wavevectors": 8, "frequency_cm-1": 43, "speed_km_per_s": 7.0, "lifetime_ps": 42, "percent_of_heat": 2.1}, {"branch": 3, "at": "q = (2/15, 0, 0)", "equivalent_wavevectors": 6, "frequency_cm-1": 43, "speed_km_per_s": 5.9, "lifetime_ps": 80, "percent_of_heat": 2.0}, {"branch": 3, "at": "q = (1/3, 1/5, 1/15)", "equivalent_wavevectors": 48, "frequency_cm-1": 132, "speed_km_per_s": 5.4, "lifetime_ps": 14, "percent_of_heat": 1.6}, {"branch": 1, "at": "q = (1/5, 1/15, 1/15)", "equivalent_wavevectors": 24, "frequency_cm-1": 43, "speed_km_per_s": 4.0, "lifetime_ps": 35, "percent_of_heat": 1.2}, {"branch": 1, "at": "q = (1/15, 1/15, 1/15)", "equivalent_wavevectors": 8, "frequency_cm-1": 22, "speed_km_per_s": 3.5, "lifetime_ps": 85, "percent_of_heat": 1.1}, {"branch": 2, "at": "q = (1/15, 1/15, 1/15)", "equivalent_wavevectors": 8, "frequency_cm-1": 22, "speed_km_per_s": 3.5, "lifetime_ps": 85, "percent_of_heat": 1.1}, {"branch": 3, "at": "q = (1/5, 1/15, 1/15)", "equivalent_wavevectors": 24, "frequency_cm-1": 77, "speed_km_per_s": 6.4, "lifetime_ps": 11, "percent_of_heat": 1.0}, {"branch": 2, "at": "q = (1/5, 1/15, 1/15)", "equivalent_wavevectors": 24, "frequency_cm-1": 48, "speed_km_per_s": 4.2, "lifetime_ps": 25, "percent_of_heat": 1.0}], "heat_capacity_weighted_anharmonic_linewidth_percent_of_frequency": 0.59, "cubic_forces_at_classical_thermal_displacements_percent_of_harmonic": 14, "four_phonon_percent_of_heat_carrying_phonons_scattering": 13, "tunnelling_percent_of_conductivity": 1}, "ground_state": {"method": "r²SCAN", "program": "dft", "energy_above_hull_meV_per_atom": 0, "magnetic_order": "antiferromagnetic"}, "notes_on_the_results": {"notes": ["The conductivity would be 20% higher without four-phonon scattering, and 1% lower in the relaxation-time approximation.", "Our own correction for the longest sound waves, which phono3py's mesh samples poorly, gives 4% of the conductivity.", "By the fitted force constants, the lowest optical mode at Γ is 200 cm⁻¹, with 100% of its kinetic energy on V; and the lowest mode of the waves that double the cell, at L, is 142 cm⁻¹, moving the atoms mostly across the wavevector, with 67% of its kinetic energy on Nb and 33% on V. A mode can be low because its atoms are heavy, so these shares needn't show which atom is held most loosely.", "A separate calculation of its harmonic spectrum, by frozen waves, found no imaginary mode at its own wavevectors."]}, "run_times": {"this_property": ["Drawing of randomly displaced supercells: 1 s on 4 vCPUs (AMD EPYC).", "r²SCAN single point, 66 runs (spin-polarised): from 9 s (24 atoms, 16 k-points) to 73 s (32 atoms, 36 k-points) on 16 vCPUs, summing to 27 min.", "r²SCAN single point, 10 runs (spin-polarised): from 28 s (20 atoms, 16 k-points) to 49 s (16 atoms, 36 k-points) on 4 vCPUs (Intel Xeon), summing to 6.7 min.", "PBEsol+U single point, 2 runs (4 atoms, spin-polarised): 6 s (5×5×5 k-mesh) and 6 s (9×9×9 k-mesh) on 4 vCPUs (Intel Xeon).", "PBEsol+U relaxation (4 atoms, 5×5×5 k-mesh, spin-polarised, 4 steps): 7 s on 4 vCPUs (Intel Xeon).", "PBEsol+U single point with band energies, 3 runs (4 atoms, 9×9×9 k-mesh, spin-polarised): from 8 s (bands at 11 k-points) to 11 s (bands at 74 k-points) on 4 vCPUs (Intel Xeon), summing to 29 s.", "PBEsol+U DFPT permittivity and Born charges with their ground state (4 atoms, 7×7×7 k-mesh, further k-points of its own for the field's response, spin-polarised): 23 s on 4 vCPUs (Intel Xeon).", "phono3py and FourPhonon, phonon Boltzmann transport with three-phonon scattering and randomly sampled four-phonon processes, after a fit of force constants to given forces (4 atoms, 3,375 three-phonon q-points): 83 s on 16 vCPUs (AMD EPYC).", "Together these used 8.1 vCPU-hours."]}}